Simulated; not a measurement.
{"formula": "SrGeIrO6", "space_group": "P-31c", "property": "electronic permittivity and Born charges", "method": {"name": "HSE06 perturbation theory, with the ions held, on the structure from r²SCAN, in its magnetic order and averaged over that order's domains", "program": "dft", "known_error": "In our tests of HSE06 on 15 magnetic insulators, beside four in which it gave no value or didn't finish, the electronic permittivity was typically 6% from the measured one, and no crystal's mean error was much over 10%, except in two compounds of Eu, whose values were 20 and 51% too high, but no tested crystal had a moment on a 4d or 5d metal."}, "notes": ["The indices and the reflectance, at normal incidence, hold well below the gap and above the vibrations, and the polarisability is by Clausius and Mossotti's relation. A single permittivity is a mean over directions, and the single index and the reflectance follow from the mean electronic permittivity. The principal indices are listed lowest first, and the birefringence is their spread.", "Tensors have x along a and y in the plane of a and b, and a Born tensor is that of the atom at its site's listed position, with a row for each direction of the field.", "The structure's stability wasn't tested in HSE06.", "The values leave out spin–orbit coupling.", "The remaining notes are on the crystal's structure and ground state.", "The magnetic orders were compared without spin–orbit coupling, which is strong on Ir, and can change which is lowest.", "r²SCAN can choose the wrong magnetic order, or give one to a crystal that really has none."], "caution": "Some of these results are doubtful; see the notes after them.", "structure": {"cell": {"a": 5.082, "c": 10.805}, "sites": [["Sr", "2b", 0, 0, 0], ["Ge", "2c", "1/3", "2/3", 0.25], ["Ir", "2d", "2/3", "1/3", 0.25], ["O", "12i", 0.0042, 0.3779, 0.1524]], "relaxed_in": "r²SCAN", "starting_structure": "a calculated one from the Alexandria database"}, "values": {"electronic_permittivity": 4.93, "refractive_index": 2.22, "principal_refractive_indices": [1.861, 2.381, 2.381], "birefringence": 0.52, "reflectance_below_the_gap": 0.144, "electronic_polarisability_Å3_per_formula_unit": 16.4, "electronic_permittivity_tensor": [[5.67, 0, 0], [0, 5.67, 0], [0, 0, 3.46]], "born_charges_e": [{"site": "Sr", "mean": 2.84, "tensor": [[2.35, -0.49, 0], [0.49, 2.35, 0], [0, 0, 3.83]]}, {"site": "Ge", "mean": 4.47, "tensor": [[6.36, 0, 0], [0, 6.36, 0], [0, 0, 0.69]]}, {"site": "Ir", "mean": 5.21, "tensor": [[6.07, 0, 0], [0, 6.07, 0], [0, 0, 3.48]]}, {"site": "O", "mean": -2.09, "tensor": [[-3.21, -0.6, 0.76], [-0.85, -1.71, 0.18], [0.69, -0.18, -1.33]]}]}, "ground_state": {"method": "r²SCAN", "program": "dft", "energy_above_hull_meV_per_atom": 4, "magnetic_order": "antiferromagnetic", "kind_of_order_is_decided_in_this_method": false}, "notes_on_the_results": {"notes": ["Where the gap without exact exchange is narrow or closed, as it is here, HSE06's electronic permittivity can be far off.", "The remaining notes are on the crystal's structure and ground state.", "The magnetic order is undecided, since the states that were compared may fill their orbitals differently.", "Without a U, the gap in r²SCAN of a compound with moments on an open d shell can be several times too narrow."]}, "run_times": {"this_property": ["HSE06 single point (36 atoms, 20 k-points, spin-polarised): 87 s on 16 vCPUs (AMD EPYC).", "HSE06 DFPT permittivity and Born charges with their ground state (36 atoms, 20 k-points, further k-points of its own for the field's response, spin-polarised): 20 min on 32 vCPUs (AMD EPYC).", "Together these used 11 vCPU-hours."]}}